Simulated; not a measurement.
{"formula": "NiRu2Pt8", "space_group": "C2/m", "property": "magnetic ground state among collinear orders", "method": {"name": "r²SCAN", "program": "dft", "known_error": "On metals of V to Ni other than oxides and halides in our tests, it told rightly whether a magnet has a net moment or is an antiferromagnet in 82 of 96, made strong magnets' net moments 14% too large on average, and gave moments to 13 of 22 that have no magnetic order. Its competing phases and elements may have used any of our builds. Put on one zero, their energies agreed within 0.13 meV per atom in nine of ten, but about one magnetic run in fifty ended in another state."}, "notes": ["The moments are spins alone, and a site's is that within a sphere whose radius is about 0.4 of its atom's shortest bond.", "A label such as Pt1 counts that element's sites, in the structure's order.", "The values with spin–orbit coupling rest on a further run, with no atom moved and the spins started along c. All the others leave it out.", "The polarisation is averaged over about 0.1 eV.", "Moments that are too large can reverse the polarisation's sign, as they do in iron.", "In our tests r²SCAN made most magnetic metals' net moments too large, a few by over half. A weak moment can be several times too large, and even a large one may not be real.", "The magnetic orders were compared without spin–orbit coupling, which is strong on Ru, and can change which is lowest."], "caution": "Some of these results are doubtful; see the notes after them.", "values": {"magnetic_order": "ferromagnetic", "kind_of_order_is_decided_in_this_method": true, "net_moment_μB_per_formula_unit": 3.69, "magnetisation_T": 0.27, "site_moments_μB": {"Ni": 1.09, "Ru": 0.71, "Pt1": 0.15, "Pt2": 0.17, "Pt3": 0.16, "Pt4": 0.15}, "spin_polarisation_at_fermi_level_percent": 8, "with_spin_orbit": {"sizes_of_spin_moments_μB": {"Ni": 1.03, "Ru": 0.65, "Pt": 0.14}, "net_spin_moment_μB_per_formula_unit": 3.36}, "without_it_on_the_same_k_points": {"sizes_of_spin_moments_μB": {"Ni": 1.09, "Ru": 0.73, "Pt": 0.16}, "net_spin_moment_μB_per_formula_unit": 3.76}, "list_of_orders": [{"order": "parallel spins", "energy_meV_per_magnetic_atom": 0}, {"order": "spins opposed in all of the Ru–Ru pairs at 2.68 Å, none of the Ni–Ni pairs at 3.88 Å, none of the Ni–Ru pairs at 3.91 Å and none at 4.78 Å (0.2 μB on Ru)", "energy_meV_per_magnetic_atom": 10.0}, {"order": "spins opposed in none of the Ru–Ru pairs at 2.68 Å, none of the Ni–Ni pairs at 3.88 Å, none of the Ni–Ru pairs at 3.91 Å and all at 4.78 Å", "energy_meV_per_magnetic_atom": 13.7}]}, "structure": {"cell": {"a": 13.974, "b": 3.879, "c": 6.157, "beta": 105.11}, "sites": [["Ni", "2a", 0, 0, 0], ["Ru", "4i", 0.2731, 0, 0.3717], ["Pt", "4i", 0.093, 0, 0.4521], ["Pt", "4i", 0.181, 0, 0.9174], ["Pt", "4i", 0.3628, 0, 0.8111], ["Pt", "4i", 0.4529, 0, 0.2664]], "relaxed_in": "r²SCAN", "starting_structure": "a calculated one from the Alexandria database"}, "ground_state": {"method": "r²SCAN", "program": "dft", "energy_above_hull_meV_per_atom": 30}, "notes_on_the_results": {"notes": ["By their coarse meshes of k-points, the list's energies can be several meV off.", "This is the lowest state found from 15 collinear starts. The list's distances and energies, per Ni or Ru atom, are from rougher runs with fewer k-points, on the structure relaxed from parallel spins. With the two compared states relaxed and with the full k-points, the best other state lies 11.7 meV per Ni or Ru atom higher. The list leaves out further states, from +14.0 up."]}}